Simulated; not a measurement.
{"formula": "Mg6AgZn2", "space_group": "P-3m1", "property": "orbital make-up of the electronic states", "method": {"name": "r²SCAN, with Löwdin's projections of the states", "program": "our DFT code", "known_error": "In our tests on 61 crystals, our DFT code and VASP agreed within 0.05 eV on a centre and 1 point on a share nine times in ten, but another choice of orbitals often changes a share by 10 to 60% of itself, and typically moves a centre by 0.1 eV, or by 0.3 for an early metal's d and 0.7 for a metal's p."}, "notes": ["Our DFT code projects the states on free atoms' orbitals, made orthogonal by Löwdin's method, and our own script averages over energy, so counts and shares are approximate.", "A shell's centre is the mean energy of the middle 80% of its filled states, over all its element's atoms, and its marks are the means around their 10% and 90% points. Its count includes its share of the bonds, so a formally empty shell has one too.", "In our tests against measurement (in arXiv:1505.05245 and arXiv:2007.11150), r²SCAN put the d states of Zn and Cd 1.6 to 3.2 eV too high.", "Energies are from the Fermi level, and states are counted down to −12 eV, or −17 for Zn 3d. A shell may have gaps between its marks, so its centre is a mean and needn't be a level. Weight in a distant band can pull a mark far out, and the centre too.", "Densities of states are of both spins, and are converged to about 5%, except beside narrow peaks and in dips. Those at the Fermi level are averaged over about 0.1 eV, so beside a steep edge they take in its tail."], "caution": "Some of these results are doubtful; see the notes after them.", "values": {"filled_shells": {"Ag 4d": {"electrons_per_atom": 9.9, "centre_eV": -5.56, "lower_mark_eV": -5.9, "upper_mark_eV": -5.0}, "Zn 3d": {"electrons_per_atom": 10.0, "centre_eV": -7.62, "lower_mark_eV": -7.7, "upper_mark_eV": -7.6}}, "states_at_the_fermi_level_per_eV_per_atom": 0.28, "mean_states_per_eV_per_atom_in_ranges_from_the_fermi_level": {"−1.5 to 0 eV": 0.3, "−0.3 to 0 eV": 0.29, "0 to 0.3 eV": 0.28, "0 to 1.5 eV": 0.33}, "shares_at_the_fermi_level_percent": {"Ag 4d": 1, "the rest": 99}, "states_at_the_fermi_level_per_eV_per_atom_of_its_element": {"Ag 4d": 0.022, "Zn 3d": 0.004}}, "structure": {"cell": {"a": 4.764, "c": 8.724}, "sites": [["Mg", "2c", 0, 0, 0.3143], ["Mg", "2d", "1/3", "2/3", 0.0986], ["Mg", "2d", "1/3", "2/3", 0.4485], ["Ag", "1a", 0, 0, 0], ["Zn", "2d", "1/3", "2/3", 0.7689]], "relaxed_in": "r²SCAN", "starting_structure": "a calculated one from the Alexandria database"}, "ground_state": {"method": "r²SCAN", "program": "our DFT code", "energy_above_hull_meV_per_atom": 66, "magnetic_order": "none"}, "notes_on_the_results": {"notes": ["Within 1.5 eV of the Fermi level the density of states, per eV and atom and averaged over about 0.1 eV, is highest (0.41) at +1.40 eV. Within 1.5 eV of the Fermi level it is lowest (0.26) at +0.05 eV.", "The rest of the states lies in shells that aren't named, such as most elements' outer s, or in no orbital, as between the atoms. At the Fermi level it is so large that the named shells are a poor description. Most metals' empty p shells aren't projected on, so their neighbours' counts and shares take in part of that weight."]}, "run_times": {"this_property": ["Our DFT code, r²SCAN single point with density of states (9 atoms, 324 k-points, 2,048-point k-mesh for the density of states): 12 s on 16 vCPUs (AMD EPYC)."]}}